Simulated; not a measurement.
{"formula": "TlTi2(PO4)3", "space_group": "R-3c", "property": "Bader charges", "method": {"name": "r²SCAN, with Bader's analysis of the density", "program": "our DFT code", "known_error": "In our tests on over 100 crystals, our DFT code's and VASP's mean charges of an element differed by 0.01 e in the median, and by about 0.3 e at most, in perchlorates, where our DFT code's match a calculation with all the electrons."}, "notes": ["A Bader charge is not an oxidation state: in a salt it's usually smaller, and in an alloy it also counts how the atoms share the space.", "Our own script averages the atoms' charges, and gives any maximum of the density on a bond between two like atoms of a non-metal or metalloid to those atoms.", "The values leave out spin–orbit coupling.", "The remaining notes are on the crystal's structure and ground state.", "In a wide-gap oxide of Ti, V, Nb, Ta, Mo or W, the gap in r²SCAN is typically 0 to 15% below the measured edge of absorption, by our tests."], "structure": {"cell": {"a": 8.349, "c": 23.611}, "sites": [["Tl", "6b", 0, 0, 0], ["Ti", "12c", 0, 0, 0.1512], ["P", "18e", 0.2801, 0, 0.25], ["O", "36f", 0.0311, 0.2004, 0.8984], ["O", "36f", 0.0635, 0.2113, 0.1993]], "relaxed_in": "r²SCAN", "starting_structure": "a calculated one from the Materials Cloud three-dimensional crystals database, as copied in the data set Massive Atomic Diversity"}, "values": {"mean_charges_e": {"Tl": 0.87, "Ti": 2.48, "P": 3.91, "O": -1.46}, "mean_basin_volumes_Å3": {"Tl": 28.8, "Ti": 6.8, "P": 2.7, "O": 15.4}}, "ground_state": {"method": "r²SCAN", "program": "our DFT code", "energy_above_hull_meV_per_atom": 0, "magnetic_order": "none"}, "run_times": {"this_property": ["Our DFT code, r²SCAN single point with Bader charges (36 atoms, 108 k-points): 19 s on 16 vCPUs (AMD EPYC)."]}}